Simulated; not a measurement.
{"material": "amorphous Al₀.₈Hf₀.₂O₁.₆ on monolayer WSe₂", "family": "amorphous insulators on monolayer channels", "design": {"channel": "WSe2", "host": "Al", "guest": "Hf", "share": 0.2, "nitrogen": 0}, "what": "one periodic stack of amorphous Al₀.₈Hf₀.₂O₁.₆ and monolayer WSe₂, with two interfaces", "formula": "Al44Hf11W12H8O92Se24", "method": "A stack is periodic, with one perfect trigonal prismatic sheet of 12 formula units between the two faces of a film of the insulator. The film was melted and quenched alone by the learned potential PET-MAD, with every mass set to 25 u, and four hydrogens on each face, which extra anions balance (two H₂O in an oxide). Restraints kept it within 21 Å, the anions apart, and each hydrogen on an anion near its face. That potential, with D3's dispersion, laid the sheet on the film and set the stack's height. Then r²SCAN+rVV10 relaxed its atoms for up to about eight steps at Γ, and r²SCAN at one other k-point lined up the sheet and the film's middle by the potentials at their atoms. The insulator's edges are medians over 6 cells of the glass alone, which PET-MAD quenched and r²SCAN relaxed. They are from PBE0 with 1/ε∞ of exact exchange, in one snapshot of PET-MAD's zero-point and 300 K vibrations. The sheet is cut from the 2H crystal, as r²SCAN+rVV10 relaxes that. Its edges are the free sheet's in HSE06, each moved as spin–orbit coupling moves r²SCAN's. The code is our DFT code, but for the crystal, the spin–orbit shifts and the glass's ε∞, which are VASP's.", "check_against_measurements": {"summary": "This method failed its check, against 20 barriers for holes by photoemission on MoS₂ and WS₂ of one or more layers. A change of insulator was 1.31 eV off (root mean square), where 0.5 was allowed and predicting no change gives 1.28. The values were 1.0 eV off, and the worst, one each of TiO₂ and ZnO, 2.5 eV. Three changes of channel on silica were 0.95 eV off, against 0.57. Six conduction edges by internal photoemission were from 0.4 eV too low to 1.4 eV too high. These figures are from before hydrogen was tethered to the anions in the melt. The channel's gap, which the barrier for electrons subtracts, is unchecked, as are the density, the permittivity and the bonds.", "properties": {}}, "caveats": ["The barriers rest on the dipoles of the film's faces, which the potential and the assumed amount of hydrogen set, and the standard errors leave that out. The potential feels no long-range field, and nothing keeps a film unpolarised. So a stack's barriers are for the film's middle, between faces whose own can differ by 2 eV. An insulator that is grown on a sheet may meet it quite differently, and its screening of the sheet's gap isn't included.", "A stack has a gap if r²SCAN gives it over 0.3 eV at its one k-point. The others are averaged in, and the mean is unsound if they are the majority.", "By our own rule, a cell is partly crystallised if its cations' strongest Bragg peak is over half a perfect crystal's. Glassy ones have 0.15 to 0.4 of it, and some lie between.", "The hybrid's gaps of these glasses can miss those of real films by about 2 eV either way. Silica's is 9.9 eV against a measured 8.9 (Afanas'ev and Stesmans, 2000).", "The quick quench leaves defects in some films, such as molecules of water, or silicon with under four anions."], "this_stack": {"electron_barrier_ev": 1.629, "hole_barrier_ev": 3.684, "r2scan_gap_at_one_k_point_ev": 2.273}, "mean_of_all_stacks": {"electron_barrier_ev": 1.613, "hole_barrier_ev": 3.702, "percent_with_a_gap": 100.0}, "partly_crystallised": false, "strongest_bragg_peak_of_the_cations": 0.175, "closest_pair_across_without_hydrogen": {"atoms": "Se–O", "angstrom": 3.04}, "hydrogens_on_no_anion": 0, "oxygens_with_two_or_more_hydrogens": 0, "quench_ps": 14.1, "structure_from_learned_potential": {"lattice_angstrom": [[11.424, 0.0, 0.0], [-5.712, 9.894, 0.0], [0.0, 0.0, 25.553]], "sites_fractional": [["W", 0.1476, 0.6511, 0.0595], ["Se", 0.8141, 0.3163, 0.9941], ["Se", 0.8143, 0.3168, 0.1242], ["W", 0.3144, 0.9833, 0.0599], ["Se", 0.9815, 0.6507, 0.9943], ["Se", 0.9804, 0.6499, 0.1246], ["W", 0.1473, 0.1505, 0.0592], ["Se", 0.8146, 0.8168, 0.9941], ["Se", 0.8131, 0.8158, 0.1246], ["W", 0.3147, 0.4838, 0.059], ["Se", 0.9808, 0.1497, 0.9939], ["Se", 0.981, 0.1505, 0.1244], ["W", 0.4807, 0.8173, 0.0599], ["Se", 0.1478, 0.4842, 0.9942], ["Se", 0.1483, 0.4836, 0.1235], ["W", 0.4808, 0.3159, 0.0589], ["Se", 0.1479, 0.9834, 0.9948], ["Se", 0.1468, 0.984, 0.1243], ["W", 0.6481, 0.6503, 0.059], ["Se", 0.3145, 0.3169, 0.994], ["Se", 0.3147, 0.3177, 0.1242], ["W", 0.8146, 0.9835, 0.0595], ["Se", 0.4812, 0.6515, 0.9947], ["Se", 0.4814, 0.6495, 0.1241], ["W", 0.6474, 0.1498, 0.0595], ["Se", 0.3146, 0.8174, 0.9945], ["Se", 0.3138, 0.8164, 0.1251], ["W", 0.815, 0.4836, 0.0592], ["Se", 0.4807, 0.1489, 0.9943], ["Se", 0.4811, 0.1505, 0.1247], ["W", 0.9805, 0.8166, 0.0596], ["Se", 0.6485, 0.4828, 0.9945], ["Se", 0.6469, 0.4829, 0.1231], ["W", 0.9808, 0.3163, 0.059], ["Se", 0.6478, 0.9834, 0.9945], ["Se", 0.6478, 0.9836, 0.1246], ["O", 0.7095, 0.4507, 0.6366], ["O", 0.1477, 0.6461, 0.6669], ["O", 0.1039, 0.3717, 0.6383], ["Al", 0.9065, 0.0397, 0.5515], ["O", 0.3212, 0.547, 0.2382], ["Al", 0.6984, 0.9563, 0.2649], ["O", 0.7084, 0.3384, 0.7569], ["O", 0.0267, 0.5035, 0.7651], ["O", 0.6953, 0.2453, 0.3731], ["O", 0.581, 0.5762, 0.8967], ["Al", 0.7494, 0.6085, 0.6695], ["O", 0.5652, 0.7676, 0.4311], ["O", 0.204, 0.9551, 0.4167], ["O", 0.6461, 0.4555, 0.3476], ["Al", 0.5511, 0.6706, 0.3755], ["O", 0.5809, 0.467, 0.7189], ["O", 0.231, 0.5364, 0.4189], ["Al", 0.6985, 0.4827, 0.7655], ["O", 0.5743, 0.8249, 0.6358], ["O", 0.1488, 0.919, 0.6383], ["O", 0.2437, 0.9627, 0.2489], ["Al", 0.2504, 0.6213, 0.3579], ["Al", 0.7449, 0.8465, 0.6509], ["Al", 0.9973, 0.8528, 0.6023], ["Hf", 0.4982, 0.9186, 0.6857], ["Al", 0.4706, 0.3536, 0.357], ["O", 0.3309, 0.916, 0.5193], ["O", 0.1742, 0.9925, 0.8622], ["Al", 0.631, 0.6553, 0.8377], ["O", 0.1298, 0.5008, 0.3154], ["Al", 0.2199, 0.8113, 0.6355], ["O", 0.3932, 0.0339, 0.3324], ["O", 0.4184, 0.589, 0.6991], ["Al", 0.1616, 0.4356, 0.2572], ["O", 0.3346, 0.161, 0.5684], ["O", 0.7027, 0.2311, 0.5131], ["O", 0.7836, 0.3691, 0.2887], ["O", 0.998, 0.1613, 0.7369], ["Al", 0.6162, 0.7434, 0.4965], ["O", 0.9372, 0.0128, 0.3873], ["O", 0.0199, 0.8718, 0.3403], ["O", 0.1066, 0.6735, 0.4634], ["Al", 0.8421, 0.5379, 0.5906], ["Al", 0.7413, 0.1917, 0.314], ["O", 0.1142, 0.4421, 0.5226], ["O", 0.0579, 0.7812, 0.776], ["O", 0.7519, 0.6225, 0.8072], ["Hf", 0.1572, 0.6882, 0.7449], ["Hf", 0.8051, 0.9735, 0.764], ["O", 0.6185, 0.0051, 0.3147], ["O", 0.937, 0.5571, 0.3578], ["O", 0.0032, 0.4153, 0.2363], ["O", 0.9269, 0.7638, 0.4367], ["Al", 0.4441, 0.9071, 0.3329], ["O", 0.9677, 0.149, 0.4916], ["Al", 0.1029, 0.9446, 0.8021], ["Hf", 0.1201, 0.5242, 0.5982], ["Al", 0.8854, 0.742, 0.761], ["O", 0.5004, 0.1374, 0.4566], ["Al", 0.4012, 0.8264, 0.5551], ["O", 0.298, 0.8925, 0.7035], ["O", 0.7926, 0.8696, 0.515], ["O", 0.4324, 0.4792, 0.3831], ["O", 0.6786, 0.6364, 0.4683], ["O", 0.1847, 0.1573, 0.6673], ["Al", 0.9757, 0.5103, 0.2919], ["Al", 0.937, 0.1529, 0.2796], ["O", 0.0988, 0.1758, 0.5692], ["O", 0.8552, 0.3121, 0.6826], ["O", 0.9536, 0.3595, 0.4352], ["Al", 0.6829, 0.2248, 0.4447], ["Al", 0.878, 0.426, 0.7323], ["Al", 0.5636, 0.9194, 0.446], ["O", 0.8496, 0.1454, 0.5887], ["O", 0.9049, 0.6879, 0.6277], ["O", 0.3954, 0.8994, 0.6155], ["O", 0.4173, 0.1749, 0.6791], ["O", 0.7029, 0.7431, 0.3442], ["O", 0.9332, 0.907, 0.7897], ["O", 0.3673, 0.8212, 0.2687], ["O", 0.4966, 0.5895, 0.7928], ["O", 0.7951, 0.7692, 0.7082], ["O", 0.9001, 0.2121, 0.3372], ["Al", 0.4571, 0.697, 0.7579], ["O", 0.6148, 0.198, 0.6011], ["Al", 0.1652, 0.1909, 0.7333], ["Hf", 0.466, 0.615, 0.6197], ["O", 0.6896, 0.5326, 0.2349], ["Al", 0.8639, 0.8761, 0.3404], ["O", 0.7973, 0.0033, 0.6852], ["Al", 0.3848, 0.0495, 0.4052], ["O", 0.4257, 0.6952, 0.3363], ["O", 0.3273, 0.6544, 0.5834], ["Al", 0.4307, 0.7067, 0.2608], ["Hf", 0.0512, 0.7524, 0.392], ["O", 0.8493, 0.5794, 0.7248], ["Al", 0.4343, 0.4678, 0.7393], ["O", 0.5374, 0.3663, 0.5179], ["Al", 0.8585, 0.7569, 0.4976], ["O", 0.2866, 0.3642, 0.4883], ["O", 0.5876, 0.858, 0.7433], ["O", 0.9079, 0.4279, 0.583], ["O", 0.473, 0.2871, 0.2876], ["O", 0.2192, 0.7586, 0.3482], ["O", 0.8193, 0.5915, 0.5299], ["O", 0.731, 0.4097, 0.4417], ["Al", 0.2479, 0.2221, 0.606], ["O", 0.0262, 0.8495, 0.533], ["O", 0.8951, 0.929, 0.6075], ["O", 0.7908, 0.1358, 0.2476], ["Hf", 0.6075, 0.2631, 0.6765], ["O", 0.4441, 0.921, 0.4034], ["Hf", 0.9177, 0.174, 0.4166], ["Al", 0.7797, 0.25, 0.5725], ["O", 0.3224, 0.7144, 0.7743], ["Al", 0.6859, 0.4926, 0.4867], ["Al", 0.0873, 0.5068, 0.4619], ["O", 0.7996, 0.0964, 0.8151], ["O", 0.5386, 0.8614, 0.5133], ["Hf", 0.9396, 0.204, 0.6656], ["O", 0.1079, 0.2585, 0.2604], ["O", 0.8611, 0.9737, 0.2845], ["Al", 0.2028, 0.796, 0.2775], ["Al", 0.1177, 0.2863, 0.5182], ["O", 0.6117, 0.0998, 0.6994], ["Al", 0.6519, 0.4114, 0.2804], ["Al", 0.4273, 0.428, 0.5331], ["O", 0.5063, 0.6056, 0.5384], ["O", 0.6597, 0.6651, 0.6289], ["Al", 0.7724, 0.4274, 0.3754], ["O", 0.7165, 0.0771, 0.4367], ["Al", 0.2553, 0.037, 0.6894], ["O", 0.2003, 0.1353, 0.3066], ["Al", 0.2781, 0.4066, 0.4213], ["Al", 0.1515, 0.8019, 0.5153], ["O", 0.3615, 0.4022, 0.5981], ["O", 0.1398, 0.2519, 0.4016], ["Hf", 0.485, 0.1574, 0.5367], ["O", 0.1934, 0.0547, 0.7519], ["O", 0.3624, 0.2051, 0.3903], ["O", 0.5908, 0.8054, 0.2375], ["O", 0.6931, 0.8301, 0.8332], ["O", 0.0478, 0.6677, 0.2603], ["Al", 0.3378, 0.1152, 0.2899], ["O", 0.2903, 0.3351, 0.7588], ["Hf", 0.14, 0.0748, 0.3794], ["O", 0.1362, 0.7134, 0.5746], ["H", 0.7794, 0.6089, 0.2324], ["H", 0.9372, 0.3632, 0.2099], ["H", 0.1621, 0.2165, 0.2774], ["H", 0.1737, 0.9591, 0.2266], ["H", 0.4875, 0.5101, 0.9012], ["H", 0.1308, 0.9518, 0.8946], ["H", 0.7065, 0.8893, 0.8621], ["H", 0.8583, 0.1926, 0.8149]]}, "structure_after_r2scan": {"lattice_angstrom": [[11.424, 0.0, 0.0], [-5.712, 9.894, 0.0], [0.0, 0.0, 25.553]], "sites_fractional": [["W", 0.1345, 0.5856, 0.0629], ["Se", 0.8023, 0.252, 0.9962], ["Se", 0.8002, 0.2525, 0.1266], ["W", 0.3022, 0.9183, 0.0625], ["Se", 0.969, 0.5857, 0.9966], ["Se", 0.966, 0.5846, 0.1276], ["W", 0.1346, 0.0861, 0.0625], ["Se", 0.8007, 0.7513, 0.9965], ["Se", 0.801, 0.7515, 0.1279], ["W", 0.3024, 0.4181, 0.0632], ["Se", 0.9682, 0.0852, 0.9969], ["Se", 0.9675, 0.0849, 0.128], ["W", 0.4678, 0.752, 0.0632], ["Se", 0.136, 0.4192, 0.9977], ["Se", 0.1356, 0.4181, 0.1276], ["W", 0.4675, 0.2507, 0.0618], ["Se", 0.1346, 0.9186, 0.9975], ["Se", 0.1337, 0.9177, 0.1269], ["W", 0.6351, 0.5851, 0.0622], ["Se", 0.301, 0.2522, 0.997], ["Se", 0.3023, 0.2508, 0.1283], ["W", 0.8018, 0.9181, 0.0622], ["Se", 0.4669, 0.5853, 0.9984], ["Se", 0.4702, 0.5857, 0.1283], ["W", 0.6345, 0.0857, 0.0614], ["Se", 0.3013, 0.7513, 0.9974], ["Se", 0.301, 0.752, 0.1286], ["W", 0.8014, 0.4187, 0.0613], ["Se", 0.467, 0.0843, 0.9963], ["Se", 0.4689, 0.0854, 0.1276], ["W", 0.9665, 0.7508, 0.0621], ["Se", 0.6338, 0.4184, 0.9963], ["Se", 0.6343, 0.4167, 0.1268], ["W", 0.9679, 0.2515, 0.0623], ["Se", 0.6343, 0.9173, 0.9968], ["Se", 0.6358, 0.921, 0.127], ["O", 0.7127, 0.4745, 0.638], ["O", 0.1396, 0.6714, 0.6621], ["O", 0.1234, 0.4075, 0.6375], ["Al", 0.8969, 0.0506, 0.5481], ["O", 0.3199, 0.5613, 0.2378], ["Al", 0.701, 0.9652, 0.267], ["O", 0.7372, 0.356, 0.7547], ["O", 0.0452, 0.5248, 0.7571], ["O", 0.7021, 0.2572, 0.3743], ["O", 0.6008, 0.5862, 0.8955], ["Al", 0.7767, 0.6442, 0.6653], ["O", 0.5637, 0.7816, 0.4305], ["O", 0.2066, 0.9665, 0.4194], ["O", 0.6463, 0.4647, 0.3478], ["Al", 0.5528, 0.6826, 0.3761], ["O", 0.5644, 0.4311, 0.7303], ["O", 0.2314, 0.548, 0.4183], ["Al", 0.7174, 0.4944, 0.7642], ["O", 0.5731, 0.8386, 0.6385], ["O", 0.1512, 0.9492, 0.6321], ["O", 0.2411, 0.9747, 0.2497], ["Al", 0.251, 0.631, 0.3569], ["Al", 0.7467, 0.8676, 0.6506], ["Al", 0.0004, 0.875, 0.596], ["Hf", 0.4883, 0.9266, 0.6894], ["Al", 0.471, 0.365, 0.3574], ["O", 0.342, 0.9439, 0.5191], ["O", 0.1832, 0.0072, 0.8605], ["Al", 0.6443, 0.6713, 0.8374], ["O", 0.1287, 0.5117, 0.3146], ["Al", 0.2209, 0.8383, 0.6316], ["O", 0.3928, 0.0468, 0.333], ["O", 0.4419, 0.5904, 0.6983], ["Al", 0.1596, 0.4481, 0.2556], ["O", 0.3319, 0.1837, 0.5621], ["O", 0.7026, 0.2419, 0.5157], ["O", 0.7824, 0.3786, 0.2887], ["O", 0.9991, 0.1817, 0.7383], ["Al", 0.613, 0.7538, 0.4954], ["O", 0.939, 0.0237, 0.3896], ["O", 0.0267, 0.8887, 0.3405], ["O", 0.1125, 0.6912, 0.4613], ["Al", 0.8384, 0.5515, 0.5874], ["Al", 0.7443, 0.2032, 0.3143], ["O", 0.1169, 0.4599, 0.5219], ["O", 0.0654, 0.7991, 0.7739], ["O", 0.7616, 0.6376, 0.8039], ["Hf", 0.1644, 0.7112, 0.7385], ["Hf", 0.8168, 0.9997, 0.7623], ["O", 0.6208, 0.0168, 0.3161], ["O", 0.938, 0.569, 0.3565], ["O", 0.0006, 0.427, 0.2347], ["O", 0.9239, 0.7717, 0.4328], ["Al", 0.4457, 0.9215, 0.3335], ["O", 0.9775, 0.1622, 0.4918], ["Al", 0.109, 0.9618, 0.801], ["Hf", 0.1239, 0.5464, 0.5961], ["Al", 0.8923, 0.7604, 0.7593], ["O", 0.5066, 0.1558, 0.4563], ["Al", 0.4005, 0.842, 0.5561], ["O", 0.2869, 0.9152, 0.7001], ["O", 0.7904, 0.8822, 0.5119], ["O", 0.4335, 0.4907, 0.3838], ["O", 0.6762, 0.6496, 0.4646], ["O", 0.1657, 0.1817, 0.6688], ["Al", 0.9746, 0.5229, 0.2897], ["Al", 0.9402, 0.1619, 0.2805], ["O", 0.1003, 0.2036, 0.576], ["O", 0.8738, 0.3116, 0.6763], ["O", 0.9551, 0.3722, 0.436], ["Al", 0.6895, 0.2399, 0.4466], ["Al", 0.8952, 0.4251, 0.7253], ["Al", 0.5646, 0.9338, 0.447], ["O", 0.849, 0.1583, 0.5855], ["O", 0.9175, 0.7091, 0.6211], ["O", 0.3989, 0.9172, 0.6166], ["O", 0.3985, 0.1981, 0.6676], ["O", 0.7053, 0.7543, 0.3448], ["O", 0.9408, 0.9256, 0.7883], ["O", 0.3738, 0.8379, 0.2688], ["O", 0.5063, 0.6074, 0.7932], ["O", 0.8109, 0.7934, 0.7048], ["O", 0.9036, 0.2233, 0.3377], ["Al", 0.4822, 0.7128, 0.7504], ["O", 0.6138, 0.2207, 0.6036], ["Al", 0.1647, 0.2114, 0.7375], ["Hf", 0.4737, 0.6298, 0.6188], ["O", 0.6936, 0.5478, 0.2356], ["Al", 0.8675, 0.8876, 0.3426], ["O", 0.8111, 0.026, 0.6824], ["Al", 0.3882, 0.0641, 0.4062], ["O", 0.4263, 0.7043, 0.3364], ["O", 0.3333, 0.6713, 0.5848], ["Al", 0.4322, 0.7188, 0.2616], ["Hf", 0.0531, 0.7636, 0.3899], ["O", 0.8558, 0.6016, 0.7208], ["Al", 0.4385, 0.4702, 0.7452], ["O", 0.5424, 0.3821, 0.5164], ["Al", 0.8582, 0.7718, 0.4934], ["O", 0.287, 0.3784, 0.4896], ["O", 0.6114, 0.8767, 0.7405], ["O", 0.9085, 0.4464, 0.5819], ["O", 0.4721, 0.2984, 0.2879], ["O", 0.2237, 0.7715, 0.3475], ["O", 0.8186, 0.6089, 0.5272], ["O", 0.7372, 0.424, 0.4417], ["Al", 0.2558, 0.24, 0.6089], ["O", 0.0292, 0.8683, 0.5274], ["O", 0.8959, 0.9474, 0.6039], ["O", 0.7936, 0.1446, 0.2489], ["Hf", 0.5908, 0.2807, 0.678], ["O", 0.4463, 0.9362, 0.404], ["Hf", 0.9212, 0.1877, 0.4168], ["Al", 0.7789, 0.2654, 0.5767], ["O", 0.3559, 0.7567, 0.7465], ["Al", 0.6863, 0.5079, 0.4837], ["Al", 0.0898, 0.5223, 0.461], ["O", 0.7927, 0.1125, 0.813], ["O", 0.5363, 0.8708, 0.5139], ["Hf", 0.9712, 0.213, 0.6573], ["O", 0.1087, 0.2715, 0.2599], ["O", 0.864, 0.9841, 0.2869], ["Al", 0.208, 0.8096, 0.2765], ["Al", 0.1202, 0.3035, 0.521], ["O", 0.5803, 0.1126, 0.704], ["Al", 0.6508, 0.4231, 0.2801], ["Al", 0.4281, 0.4361, 0.5339], ["O", 0.5097, 0.6157, 0.538], ["O", 0.6707, 0.6885, 0.6275], ["Al", 0.7747, 0.4378, 0.3749], ["O", 0.7206, 0.0899, 0.439], ["Al", 0.2483, 0.054, 0.6875], ["O", 0.2021, 0.1504, 0.3085], ["Al", 0.2795, 0.419, 0.4223], ["Al", 0.1617, 0.829, 0.51], ["O", 0.3716, 0.4182, 0.6], ["O", 0.1414, 0.2651, 0.402], ["Hf", 0.4859, 0.1724, 0.5361], ["O", 0.1978, 0.0764, 0.7511], ["O", 0.3642, 0.2174, 0.3915], ["O", 0.5953, 0.8116, 0.2409], ["O", 0.7054, 0.8459, 0.834], ["O", 0.054, 0.6816, 0.2598], ["Al", 0.3367, 0.127, 0.2902], ["O", 0.2848, 0.354, 0.7653], ["Hf", 0.1433, 0.0881, 0.3812], ["O", 0.1553, 0.7439, 0.5693], ["H", 0.7134, 0.6373, 0.2432], ["H", 0.9277, 0.3568, 0.2147], ["H", 0.1651, 0.2334, 0.277], ["H", 0.1627, 0.9674, 0.2321], ["H", 0.5067, 0.5244, 0.9009], ["H", 0.1476, 0.9615, 0.893], ["H", 0.7142, 0.9019, 0.8635], ["H", 0.8273, 0.208, 0.8114]]}, "definitions": "The barrier for holes is the channel's valence edge less the insulator's, and that for electrons is the insulator's conduction edge less the channel's. By our own rule, the glass's valence edge passes over one filled level for every 20 anions, which in oxides usually puts it 0.2 to 0.7 eV under the highest, and with nitrogen can put it further. Its conduction edge passes over up to as many empty levels that are spread over fewer than ten atoms.", "run_times": ["r²SCAN and HSE06 on the channel in our DFT code, 2 runs (3 to 12 atoms): 24 to 45 s each on 16 vCPUs (AMD EPYC, Intel Xeon).", "melt, quench and vibrations of the glass with PET-MAD, 6 runs (117 atoms): 940 to 1,363 s each on 4 vCPUs (Intel Xeon).", "r²SCAN relaxation of the glass in our DFT code, 6 runs (117 atoms): 84 to 136 s each on 16 vCPUs (AMD EPYC).", "levels of the glass in our DFT code, once with HSE06 and twice with dielectric-dependent PBE0, 6 runs (117 atoms): 218 to 411 s each on 16 vCPUs (AMD EPYC).", "melt and quench of the film with PET-MAD, 16 runs (155 atoms): 2,540 to 5,944 s each on 4 vCPUs (AMD EPYC).", "relaxation of the sheet on the film with PET-MAD and D3, 16 runs (191 atoms): 163 to 2,633 s each on 4 vCPUs (AMD EPYC, Intel Xeon).", "r²SCAN+rVV10 relaxation of the stack in our DFT code, 16 runs (191 atoms): 76 to 162 s each on 16 vCPUs (AMD EPYC, Intel Xeon)."]}